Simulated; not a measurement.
{"formula": "BeI2", "space_group": "I4_1/acd", "property": "relaxed structure and ground state", "method": {"name": "PBE", "program": "VASP 6.6.1", "in_general": "The crystal is relaxed with density functional theory in VASP, a plane-wave PAW code, using PBE, a GGA functional, with spin. DFT starts from a learned potential's guess (PET-MAD or PET-OMat) where that lies near the starting structure, and from the starting structure too where the guess goes far. A few collinear magnetic orders are tried wherever a moment survives, and the relaxation keeps the starting symmetry unless such an order lowers it. All this is at 0 K, for perfectly ordered crystals, without zero-point energy, spin–orbit coupling, a Hubbard U or long-range dispersion forces. VASP gives the energies, forces and stresses, and our own optimiser moves the atoms and the cell, with the stress corrected for the finite cutoff.", "caveats": ["Spin–orbit coupling, which is left out, may narrow this gap. In our tests on 207 iodides, pooled over methods from PBE and r²SCAN to hybrids and G₀W₀, it took 0.2 eV off the gap in the median, and up to 0.5."]}, "structure": {"origin_choice": 2, "cell": {"a": 13.243, "c": 21.244}, "sites": [["Be", "32g", 0.074, 0.126, 0.3113], ["I", "16d", 0, 0.25, 0.009], ["I", "16e", 0.1671, 0, 0.25], ["I", "32g", 0.0502, 0.0416, 0.8754]], "relaxed_in": "PBE", "starting_structure": "a measured one from the Crystallography Open Database", "before_relaxation": {"space_group": "I4_1/acd", "origin_choice": 2, "cell": {"a": 12.19, "c": 21.325}, "sites": [["Be", "32g", 0.094, 0.127, 0.3118], ["I", "16d", 0, 0.25, 0.0073], ["I", "16e", 0.2057, 0, 0.25], ["I", "32g", 0.0277, 0.0202, 0.8757]]}}, "values": {"volume_Å3_per_atom": 38.81, "density_g_per_cm3": 3.75, "formation_energy_eV_per_atom": -0.573, "band_gap_eV": 4.21, "least_direct_gap_eV": 4.21, "magnetic_order": "none"}, "measured": ["Measured at an unlisted temperature: a = 12.190 Å and c = 21.325 Å (Zhurnal Neorganicheskoi Khimii 45, 1619, 2000; COD 1526855). The relaxed volume is 17.6% larger. In the measured cell, the relaxed fractional coordinates put the farthest atom 0.47 Å from its measured place."], "notes_on_the_results": {"notes": ["Relaxed BeI₂: space group I4_1/acd, 48 atoms in the primitive cell, 38.81 Å³ per atom, 3.75 g/cm³", "Neighbours: Be has 4 I at 2.41 to 2.45 Å [BeI₄ tetrahedron, angles 101 to 113°]. I1 has 2 Be at 2.43 Å (104° apart). I2 has 2 Be at 2.45 Å (120° apart). I3 has 2 Be at 2.41 and 2.44 Å (104° apart). The shortest Be–Be distance is 3.83 Å.", "DFT ends in this structure from a learned potential's guess, which lay near the starting structure.", "Formation energy: −0.573 eV per atom, from hcp Be (space group P6_3/mmc) and solid I₂ (space group Cmce).", "Magnetism: no moments survive from a start with parallel spins.", "Band gap (PBE): 4.21 eV, direct, at Γ. Spin–orbit coupling, which is left out, may narrow this gap. In our tests on 207 iodides, pooled over methods from PBE and r²SCAN to hybrids and G₀W₀, it took 0.2 eV off the gap in the median, and up to 0.5."]}, "run_times": {"this_calculation": ["The learned potential PET-MAD, first guess at the structure, which DFT may not use (48 atoms): 15 s on 4 vCPUs (AMD EPYC).", "VASP, PBE single point (48 atoms, 9 k-points, spin-polarised, light settings): 3.3 min on 32 vCPUs (AMD EPYC).", "The learned potential PET-OMat, finite-difference Hessian to precondition DFT's relaxation, 3 runs (48 atoms): 9 to 16 s each on 4 vCPUs (AMD EPYC), summing to 37 s.", "VASP, PBE relaxation, 3 runs (48 atoms): from 12 min (4 k-points, 4 steps) to 26 min (9 k-points, 12 steps) on 32 vCPUs, summing to 57 min.", "VASP, PBE single point with band energies (48 atoms, 2×2×2 k-mesh, bands at 21 k-points): 19 min on 32 vCPUs (AMD EPYC).", "Together these used 42 vCPU-hours."]}}